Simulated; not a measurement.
{"formula": "BeHCl", "space_group": "Cmc2_1", "property": "refractive index and optical absorption", "method": {"name": "r²SCAN+rVV10 by independent particles, moved to HSE06's gap, without excitons, local fields, phonons or spin–orbit coupling", "program": "dft", "known_error": "In our tests on 54 crystals with direct gaps over 1.2 eV, it missed the refractive index measured below the gap by 3% on average, while Abbe numbers were about a quarter too high, and absorption near the edge was often only half the measured."}, "notes": ["Local fields would lower the index and the absorption most for light polarised perpendicular to its layers. In our tests on four layered semiconductors, that index less the one within the layers was 0.2 to 0.6 too high, so a large birefringence may be half the real one, and a small one many times too small or of the wrong sign.", "The onsets rest on HSE06's gap, which is too narrow in such halides, and leave out excitons, which lower a real edge and so take back part of that error. In our tests on five, that gap lay from 1.5 eV under the measured edge of absorption to 0.3 above it.", "Coordinates of k are in the reciprocal axes of the conventional cell.", "The remaining notes are on the crystal's structure and ground state.", "The gap in r²SCAN+rVV10 is typically 20 to 30% too narrow, by our tests."], "values": {"refractive_index_at_long_wavelengths": 1.71, "electronic_permittivity": 2.94, "refractive_index_at_589_nm": 1.74, "refractive_index_at_589_nm_by_polarisation": {"along a": 1.78, "along b": 1.72, "along c": 1.71}, "birefringence_at_long_wavelengths": 0.071, "birefringence_at_589_nm": 0.073, "abbe_number": 50, "onset_of_direct_absorption_at_1_per_μm_eV": 7.04, "onset_above_band_gap_eV": 0.23, "onset_of_direct_absorption_at_10_per_μm_eV": 7.68, "direct_absorption_at_589_nm_per_μm": 0, "efficiency_of_an_ideal_solar_cell_0.5_μm_thick_by_direct_absorption_percent": 0.0}, "structure": {"cell": {"a": 3.264, "b": 12.705, "c": 4.104}, "sites": [["Be", "4a", 0, 0.0597, 0], ["H", "4a", 0, 0.0403, 0.3434], ["Cl", "4a", 0, 0.3525, 0.3955]], "relaxed_in": "r²SCAN+rVV10", "starting_structure": "a calculated one from the Alexandria database"}, "ground_state": {"method": "r²SCAN+rVV10", "program": "dft", "energy_above_hull_meV_per_atom": 0, "magnetic_order": "none"}, "notes_on_the_results": {"notes": ["Every transition is moved up by 0.73 eV, which makes the least direct gap 7.04 eV, as in HSE06. The band gap in HSE06 is 6.81 eV, and without phonons nothing is absorbed between the two.", "The transition across r²SCAN+rVV10's least direct gap, at a point near k = (0, 1, 0.12), is allowed: its Kane energy 2|p|²/m is 1.99 eV, as a mean over polarisations (0.00 along a, 0.00 along b and 6.0 along c).", "Some polarisation reaches 1 per μm at 7.04 eV, and at 7.34 eV all of them do, a spread of 0.30 eV. By axis, it is first reached at 7.33 eV along a, 7.34 eV along b and 7.04 eV along c.", "Up to 14 eV, the mean ε₂, smoothed by 0.1 eV, has peaks of 6.5 at 9.4 eV and 7.2 at 10.2 eV."]}, "run_times": {"this_property": ["HSE06 single point with band energies (6 atoms, 72 k-points, bands at 4 k-points): 7 s on 16 vCPUs (Intel Xeon).", "r²SCAN+rVV10 single point with independent-particle optics (6 atoms, 216 k-points, 108-point k-mesh for the optics, 31 bands, k·p interpolation between the k-points): 22 s on 4 vCPUs (AMD EPYC).", "r²SCAN+rVV10 single point with independent-particle optics (6 atoms, 216 k-points, 1 k-point for the optics, 14 empty bands): 9 s on 4 vCPUs (AMD EPYC).", "Together these used 3.9 vCPU-minutes."]}}